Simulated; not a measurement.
{"formula": "YFeSi", "space_group": "Pnma", "property": "plasma frequency and Fermi velocity", "method": {"name": "r²SCAN", "program": "The DFT code and BoltzTraP2 26.3.1", "known_error": "In our tests on 28 metals, its plasma frequencies missed the measured ones by 13% in the median and were mostly too high, most of all in the magnets Fe and FeSn, at 1.7 and 2.6 times the measured."}, "notes": ["BoltzTraP2 interpolated the bands from 432 irreducible k-points. The sums over the Fermi surface are at 300 K, without spin–orbit coupling. The plasma frequency is Drude's, unscreened. All electrons are taken to have one mean free path λ, which isn't calculated. Correlations that make electrons heavier are left out.", "These are the figures of the magnetic order that is given, and can change much with that order.", "The remaining notes are on the crystal's structure and ground state.", "r²SCAN puts the magnetic metals Cr, Fe and Co too low in energy beside many of their compounds, so one that has been made can seem unstable, most of all where that element is among its competing phases.", "r²SCAN can give a metal moments that are too large, or that the real one lacks, and can choose the wrong order."], "caution": "The crystal's structure or ground state is in some doubt; see the notes after the results.", "structure": {"cell": {"a": 6.887, "b": 4.059, "c": 7.73}, "sites": [["Y", "4c", -0.01, 0.25, 0.186], ["Fe", "4c", 0.3508, 0.25, 0.9366], ["Si", "4c", 0.2069, 0.25, 0.6059]], "relaxed_in": "r²SCAN", "starting_structure": "a calculated one from the Open Quantum Materials Database"}, "values": {"plasma_frequency_eV": 1.51, "rms_fermi_velocity_1e5_m_per_s": 2.0, "resistivity_times_mean_free_path_1e-16_ohm_m2": 46.0, "lowest_plasma_frequency_eV": 1.14, "highest_plasma_frequency_eV": 1.96, "resistivity_times_mean_free_path_along_best_axis_1e-16_ohm_m2": 29.8, "resistivity_times_mean_free_path_along_worst_axis_1e-16_ohm_m2": 68.8}, "ground_state": {"method": "r²SCAN", "program": "dft", "energy_above_hull_meV_per_atom": 79, "magnetic_order": "antiferromagnetic"}, "notes_on_the_results": {"notes": ["The plasma frequency is 1.96 eV along b, 1.30 along c and 1.14 along a, with a root mean square of 1.51. On their own k-mesh, these sums have 0.40 states per eV and atom at the Fermi level.", "The resistivity times λ is 29.8 × 10⁻¹⁶ Ω m² along b, 58.7 along c and 68.8 along a, with a harmonic mean of 46.0.", "The remaining notes are on the crystal's structure and ground state.", "Another structure of this formula, one built by analogy with a form of TbFeSi, in space group P4/nmm, lies 24 meV per atom below the crystal."]}, "run_times": {"this_property": ["r²SCAN single point with band energies, 5 runs (12 atoms, 384 k-points, spin-polarised): from 52 s (bands at 320 k-points) to 2.2 min (bands at 432 k-points) on 16 vCPUs (Intel Xeon), summing to 6.3 min.", "BoltzTraP2, band interpolation and Boltzmann transport, 3 runs (12 atoms, 16 bands): from 5 s (75 irreducible k-points) to 6 s (168 irreducible k-points) on 4 vCPUs (AMD EPYC), summing to 16 s.", "Together these used 1.7 vCPU-hours."]}}